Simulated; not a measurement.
{"formula": "SiC", "space_group": "P3m1", "property": "quasiparticle band gap", "method": {"name": "G₀W₀ from r²SCAN, without phonons or spin–orbit coupling", "program": "dft", "known_error": "In our tests on 44 semiconductors without heavy atoms, none an oxide, G₀W₀ from r²SCAN missed the measured band gap by 0.15 eV on average, and was more often too wide."}, "notes": ["The DFT code gives the quasiparticle levels, and our own scripts extrapolate them in plane waves and k-points and interpolate them onto a denser mesh of k-points."], "caution": "Some of these results are doubtful; see the notes after them.", "structure": {"cell": {"a": 3.079, "c": 35.243}, "sites": [["Si", "1a", 0, 0, 0], ["Si", "1a", 0, 0, 0.143], ["Si", "1a", 0, 0, 0.3572], ["Si", "1a", 0, 0, 0.5714], ["Si", "1a", 0, 0, 0.7143], ["Si", "1b", "1/3", "2/3", 0.0715], ["Si", "1b", "1/3", "2/3", 0.2857], ["Si", "1b", "1/3", "2/3", 0.4286], ["Si", "1b", "1/3", "2/3", 0.6429], ["Si", "1b", "1/3", "2/3", 0.8572], ["Si", "1c", "2/3", "1/3", 0.2143], ["Si", "1c", "2/3", "1/3", 0.5], ["Si", "1c", "2/3", "1/3", 0.7857], ["Si", "1c", "2/3", "1/3", 0.9286], ["C", "1a", 0, 0, 0.0536], ["C", "1a", 0, 0, 0.1965], ["C", "1a", 0, 0, 0.4109], ["C", "1a", 0, 0, 0.6249], ["C", "1a", 0, 0, 0.7679], ["C", "1b", "1/3", "2/3", 0.1252], ["C", "1b", "1/3", "2/3", 0.3392], ["C", "1b", "1/3", "2/3", 0.4822], ["C", "1b", "1/3", "2/3", 0.6966], ["C", "1b", "1/3", "2/3", 0.9109], ["C", "1c", "2/3", "1/3", 0.2679], ["C", "1c", "2/3", "1/3", 0.5536], ["C", "1c", "2/3", "1/3", 0.8392], ["C", "1c", "2/3", "1/3", 0.9822]], "relaxed_in": "r²SCAN", "starting_structure": "a measured one from the Crystallography Open Database"}, "values": {"band_gap_eV": 3.04, "gap_type": "indirect", "valence_top_at": "Γ", "conduction_bottom_at": "L", "least_direct_gap_eV": 4.25, "least_direct_gap_at": "M", "numerical_error_eV": 0.07, "quasiparticle_weight_at_valence_top": 0.8, "quasiparticle_weight_at_conduction_bottom": 0.83, "gap_between_the_same_states_in_r²SCAN_eV": 2.17, "gap_between_the_same_states_with_bare_exchange_eV": 8.7}, "measured": ["Measured on SiC (4H polytype, P63mc): band gap 3.26 eV.", "Measured on SiC (4H, P63mc): band gap 3.26 eV (below 5 K).", "Measured on SiC (4H, P63mc): band gap 3.23 eV (300 K).", "Measured on SiC (3C, F-43m): smallest direct gap 6.0 eV (298 K).", "Measured on SiC (cubic, F-43m): smallest direct gap 6.0 eV (300 K)."], "ground_state": {"method": "r²SCAN", "program": "dft", "energy_above_hull_meV_per_atom": 0, "band_gap_eV": 2.17, "magnetic_order": "none"}, "notes_on_the_results": {"notes": ["Those differ slightly, which adds to the error of any difference between the runs, and can by itself fail a check.", "On 72 k-points, with the screening and the empty bands cut off at 100 eV, G₀W₀'s gap is an unconverged 2.68 eV. Extrapolating the mesh, from 27 and 72 points, changes that by −0.01 eV. Extrapolating the basis, by runs with harder PAW files and cutoffs of up to 260 eV on a coarser mesh, and by a remainder that is fitted to higher cutoffs in small cells, changes it by +0.37 eV. The numerical error is about ±0.07 eV, mostly from the basis."]}, "run_times": {"this_property": ["G₀W₀@r²SCAN quasiparticle energies with their ground state, 2 runs (28 atoms, 713 bands, 100 eV screening cutoff): 56 s (9 k-points) and 87 s (16 k-points) on 4 vCPUs (Intel Xeon).", "G₀W₀@r²SCAN quasiparticle energies with their ground state (28 atoms, 27 k-points, 713 bands, 100 eV screening cutoff): 37 s on 16 vCPUs (AMD EPYC).", "G₀W₀@r²SCAN quasiparticle energies with their ground state (28 atoms, 72 k-points, 713 bands, 100 eV screening cutoff): 56 s on 60 vCPUs (AMD EPYC).", "G₀W₀@r²SCAN quasiparticle energies with their ground state (28 atoms, 9 k-points, 763 bands, 105 eV screening cutoff): 8.0 min on 4 vCPUs (Intel Xeon).", "G₀W₀@r²SCAN quasiparticle energies with their ground state (28 atoms, 9 k-points, 1,448 bands, 165 eV screening cutoff): 4.3 min on 16 vCPUs (AMD EPYC).", "G₀W₀@r²SCAN quasiparticle energies with their ground state (28 atoms, 9 k-points, 2,810 bands, 260 eV screening cutoff): 13 min on 60 vCPUs (AMD EPYC).", "r²SCAN single point with band energies, 2 runs (28 atoms, 64 k-points): 7 s (bands at 7 k-points) and 9 s (bands at 8 k-points) on 4 vCPUs.", "Together these used 16 vCPU-hours."]}}